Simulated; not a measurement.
{"formula": "Am2MoN4", "space_group": "Fddd", "property": "plasma frequency and Fermi velocity", "method": {"name": "r²SCAN", "program": "The DFT code and BoltzTraP2 26.3.1", "known_error": "In our tests on 28 metals, its plasma frequencies missed the measured ones by 13% in the median and were mostly too high, most of all in the magnets Fe and FeSn, at 1.7 and 2.6 times the measured."}, "notes": ["BoltzTraP2 interpolated the bands from 1201 irreducible k-points. The sums over the Fermi surface are at 300 K, without spin–orbit coupling. The plasma frequency is Drude's, unscreened. All electrons are taken to have one mean free path λ, which isn't calculated. Correlations that make electrons heavier are left out.", "In reality an actinide's 5f bands are much changed by spin–orbit coupling and by correlation, which are left out, so these figures are only a rough guide wherever those bands reach the Fermi level.", "These are the figures of the magnetic order that is given, and can change much with that order.", "The remaining notes are on the crystal's structure and ground state.", "Nearly all the compounds of Am from which the hull is built are copies of like elements' compounds, so a missing competing phase is likelier than usual.", "A partly filled 5f shell has several states in r²SCAN, and a calculation can end in one that is up to 0.1 eV per atom above the lowest, with another gap and another ranking of the magnetic orders. In our tests, r²SCAN's volumes for metals with moments on americium ran from 4 to 15% too large. In our tests against measurement, r²SCAN bound trivalent americium too weakly, by about 0.8 eV for each Am atom, and tetravalent by 0.4. So it can make americium divalent where it really isn't.", "The ground state's moments on americium are the spins alone, without the orbital moments that spin–orbit coupling brings. In trivalent americium, the usual kind, the orbital moment cancels the spin, so americium may really have no moment.", "DFT can miss strong correlation in the 5f bands of americium, so the real states at the Fermi level may be quite different.", "r²SCAN can give a metal moments that are too large, or that the real one lacks, and can choose the wrong order."], "values": {"plasma_frequency_eV": 1.02, "rms_fermi_velocity_1e5_m_per_s": 1.08, "resistivity_times_mean_free_path_1e-16_ohm_m2": 57.5, "lowest_plasma_frequency_eV": 0.74, "highest_plasma_frequency_eV": 1.22, "resistivity_times_mean_free_path_along_best_axis_1e-16_ohm_m2": 43.0, "resistivity_times_mean_free_path_along_worst_axis_1e-16_ohm_m2": 105, "spin_polarisation_of_current_percent": 100}, "structure": {"origin_choice": 2, "cell": {"a": 6.514, "b": 10.436, "c": 12.705}, "sites": [["Am", "16f", 0.125, 0.4398, 0.125], ["Mo", "8a", 0.125, 0.125, 0.125], ["N", "32h", 0.0386, 0.2615, 0.4503]], "relaxed_in": "r²SCAN", "starting_structure": "a guess, made by putting other elements into another crystal's structure, with its cell estimated from like compounds, by learned potentials and a fit to DFT's volumes"}, "ground_state": {"method": "r²SCAN", "program": "dft", "energy_above_hull_meV_per_atom": 0, "magnetic_order": "ferromagnetic"}, "notes_on_the_results": {"notes": ["The plasma frequency is 1.22 eV along c, 1.04 along a and 0.74 along b, with a root mean square of 1.02.", "The resistivity times λ is 43.0 × 10⁻¹⁶ Ω m² along c, 51.6 along a and 105 along b, with a harmonic mean of 57.5.", "The mean plasma frequency is 1.02 eV for the majority spin and 0.00 eV for the minority spin, which add in squares. In these sums the two spins have 0.52 and 0.00 states per eV and atom. With one relaxation time, the current's spin polarisation is 100%, in favour of the majority spin."]}, "run_times": {"this_property": ["r²SCAN single point with band energies, 9 runs (14 atoms, 384 k-points, spin-polarised): from 40 s (bands at 320 k-points) to 2.6 min (bands at 400 k-points) on 16 vCPUs, summing to 15 min.", "BoltzTraP2, band interpolation and Boltzmann transport, 4 runs (14 atoms, 12 bands): from 4 s (177 irreducible k-points) to 11 s (1,201 irreducible k-points) on 4 vCPUs, summing to 26 s.", "Together these used 4.1 vCPU-hours."]}}